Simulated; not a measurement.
{"step": "HN(CH3)2* → N(CH3)2* + H*", "face": "TiN(100)", "about": "Part of a network of reactions for the thermal atomic layer deposition of TiN on itself. The slab was cut from the crystal at rev-vdW-DF2's lattice (a = 4.230 Å), and is 6.4 Å thick, with its lowest 50% of atoms held and N and Ti outermost. In rev-vdW-DF2 it had the lowest surface energy of 6 endings with the film's own formula, of 6 low-index faces that aren't polar, each in its smallest cell. In rev-vdW-DF2's tests of this slab with Cl, CO and an adatom, a finer k-mesh than the energies' moved an energy of adsorption by up to 0.03 eV (1.4%), a wider cell (where the site was the same) by 0.010 eV (0.5%), and more held layers by 0.12 eV (6.2%), where the percentages are of those energies' mean size. Its low work function can bring the program's warning of density in the vacuum, but 7.5 Å more vacuum moved the energies of NH₃, NH₂ and Br by under 0.001 eV (0.1% of their binding). Vibrations are taken on a rigid slab, so by the reduced mass the stretch of a bond to one of its N, other than H's, can be a quarter or more too low.", "method": "Plane-wave PAW DFT in our DFT code. rev-vdW-DF2 made the structures and vibrations, from starts that learned potentials proposed, and r²SCAN+rVV10, optB88-vdW and RPBE are single points on those structures. optB88-vdW is close kin to rev-vdW-DF2, so their agreement shows little, and RPBE has no dispersion, so it binds large fragments too weakly. A star marks what is adsorbed. Each fragment is alone in its cell on a clean face, where a film that grows is crowded and rough. Energies are electronic, with no zero-point energy unless they say so. The slab is Ti48N48, with its lowest 48 atoms held, in a cell of 1.07 nm² by 22.5 Å, with a dipole correction. Its k-mesh is 2×2 shifted for structures and 3×3 for energies, which are extrapolated from a Gaussian smearing of 0.2 eV. Each energy had a search for lower electronic states. rev-vdW-DF2's also tested for a magnet, and the other methods have spin only where it found one. Wavenumbers are with the slab held still, so by the reduced mass the stretch of a bond to one of its atoms is too low, by up to about half where that atom is much the lighter. Reactants and products are each at their lowest found, and apart, from runs that aren't among those timed here. Free molecules and solids were relaxed in rev-vdW-DF2 too, in cells and meshes of their own, and each method has one cutoff for them and the slab. Atoms count as bonded within 1.22 times the sum of their covalent radii plus 0.1 Å, and hollows of different stacking aren't told apart.", "search": "The learned potential PET-MAD began 18 scans and 40 guesses with the bonds half made, and refined the lowest, which it also tried at 24 other places. Another learned potential climbed from 32 copies of the lowest tops. DFT tried 2 of the lowest paths, and a lower one may exist. Moves between sites and conformers are taken to be faster than the step. One calculator jumped between all these structures, which is the likely cause of any warning on its trajectory's energy.", "known_errors": ["Against 15 barriers of small molecules on Ru, Rh, Ir and NiAl, derived from measurements (three are those of functionals that match molecular beams, one of them RPBE), the mean absolute error was 0.41 eV (46% of the mean size) in rev-vdW-DF2, 0.50 (55%) in r²SCAN+rVV10, 0.35 (39%) in optB88-vdW and 0.16 (18%) in RPBE. On average rev-vdW-DF2 put the 7 from the gas 0.56 eV (77%) too low, the 5 splittings on the surface 0.29 eV (31%) too low and the 3 recombinations 0.28 eV (22%) too high. In rev-vdW-DF2, 29 differences between them of over 0.2 eV (0.87 on average) were 58% off, and 86% had the right sign. So rev-vdW-DF2 missed our pass mark (0.2 eV and 25%, with differences under 50% off and 85% right in sign). RPBE met it. Trends between faces are barely tested. No measured case had a halogen, a precursor or a large ligand, or was on Mo or a silicide.", "A random 162 steps were searched again on PET-MAD alone, about three times as hard and from another seed. In rev-vdW-DF2 its top was over 0.1 eV lower (about 14% of a typical barrier) in 24, and that much higher in 11. Only 10 of the lower ones were converged saddles that lead to the products, and those were at most 0.5 eV lower.", "As a test of the program alone, VASP made r²SCAN+rVV10 single points on the same structures for 1099 steps of smaller fragments without spin. Its barriers differed from our DFT code's by a mean 0.004 eV (0.6% of their mean size), and by at most 0.03."], "outcome": "The top is a saddle that was converged on DFT's forces, with a negative curvature along its mode. DFT relaxations from its two sides gave the structures before and after it. Those could stop at 0.05 eV/Å, so either may be a shelf and no true minimum.", "top_above_the_reactants_eV": {"rev-vdW-DF2": 1.11, "r²SCAN+rVV10": 1.12, "optB88-vdW": 1.15, "RPBE": 1.15, "range": "0.04 eV, 4% of their mean size (0.04 eV without RPBE)"}, "top_above_the_free_molecule_eV": {"rev-vdW-DF2": 0.08, "r²SCAN+rVV10": -0.03, "optB88-vdW": 0.02, "RPBE": 0.96, "range": "0.99 eV, 363% of their mean size (0.11 eV without RPBE)", "signs": "too near zero to tell"}, "reaction_energy_eV": {"rev-vdW-DF2": 0.65, "r²SCAN+rVV10": 0.45, "optB88-vdW": 0.53, "RPBE": 0.55, "range": "0.20 eV, 37% of their mean size (0.20 eV without RPBE)", "signs": "agree"}, "rates": {"about": "By transition-state theory, at kT/h over the highest in free energy of the top and the two sides, with no tunnelling, diffusion or count of equivalent paths. Where two fragments meet, a constant is per site, and is to be multiplied by both coverages. The adsorbate's atoms vibrate harmonically on a rigid slab, with imaginary modes and those under 50 cm⁻¹ raised to that, which understates the entropy of what is loosely bound.", "°C": [200, 300, 400], "forward": {"rev-vdW-DF2_zero_point_change_to_the_top_eV": -0.2, "rev-vdW-DF2_prefactor_over_the_top_at_300_°C_per_s": "3.3e+12", "log10_rate_constant_per_s": {"rev-vdW-DF2": [2.8, 4.5, 5.8], "r²SCAN+rVV10": [2.8, 4.5, 5.7], "optB88-vdW": [2.4, 4.2, 5.5], "RPBE": [2.4, 4.2, 5.5], "range": [0.4, 0.3, 0.3], "range_without_RPBE": [0.4, 0.3, 0.3]}}, "backward": {"rev-vdW-DF2_zero_point_change_to_the_top_eV": 0.04, "rev-vdW-DF2_prefactor_over_the_top_at_300_°C_per_s": "2.3e+12", "log10_rate_constant_per_s": {"rev-vdW-DF2": [7.0, 8.0, 8.6], "r²SCAN+rVV10": [4.9, 6.2, 7.1], "optB88-vdW": [5.4, 6.6, 7.4], "RPBE": [5.7, 6.8, 7.6], "range": [2.1, 1.8, 1.5], "range_without_RPBE": [2.1, 1.8, 1.5]}}, "from_the_gas": {"about": "Of an ideal gas that is trapped at every collision, and then either leaves or takes this step, on 15 sites a nm².", "collisions_per_site_and_s_at_10_Pa": [12000.0, 11000.0, 10000.0], "log10_chance_per_collision": {"rev-vdW-DF2": [-4.1, -4.0, -4.0], "r²SCAN+rVV10": [-2.9, -3.0, -3.1], "optB88-vdW": [-3.5, -3.5, -3.5], "RPBE": [-13.4, -11.7, -10.5], "range": [10.5, 8.7, 7.4], "range_without_RPBE": [1.2, 1.0, 0.9]}}}, "in_rev-vdW-DF2": {"apart": {"HN(CH3)2*": "N to 1 Ti", "N(CH3)2*": "N to 1 Ti", "H*": "H to 1 Ti"}, "along_the_path": {"before": {"eV_against_the_top_on_the_structures_mesh": -1.12, "parting_N5–H6_Å": 1.03, "bonded": "N to 1 Ti"}, "top": {"eV_against_the_top_on_the_structures_mesh": 0.0, "parting_N5–H6_Å": 1.53, "bonded": "N to 1 Ti; H to 1 N and 1 Ti"}, "after": {"eV_against_the_top_on_the_structures_mesh": -0.1, "parting_N5–H6_Å": 2.14, "bonded": "N to 1 Ti; H to 1 N"}}, "at_the_top": {"bonds_to_the_slab_Å": {"N5–Ti(s)": [2.14], "H6–N(s)": [1.17], "H6–Ti(s)": [2.11]}, "own_bonds_Å": {"C1–N5": 1.46, "N5–C7": 1.45}, "bader_charge_e": -0.15, "bader_charges_e": {"C1": 0.33, "N5": -1.12, "C7": 0.36}, "work_function_eV": {"clean": 3.17, "with_it": 3.25}, "d_band_centre_of_the_bonded_atoms_when_clean_eV": 0.79, "largest_move_of_a_slab_atom_Å": 0.21, "wavenumbers_cm-1": "406i 63 99 117 165 229 250 270 490 535 924 1035 1049 1104 1114 1184 1197 1378 1383 1391 1426 1434 1437 1453 2821 2832 2859 2866 2896 2992", "structure_Å": "C1 0.00 0.00 2.97; H2 -0.92 -0.26 2.43; H3 0.40 -0.94 3.41; H4 -0.27 0.66 3.82; N5 0.95 0.63 2.07; H6 0.61 1.79 1.12; C7 2.10 1.11 2.82; H8 2.72 1.81 2.23; H9 1.79 1.64 3.75; H10 2.79 0.29 3.13; Ti(s) 1.08 0.05 0.02; N(s) 0.62 2.31 0.07"}}, "notes": ["No barrier was sought between the gas and its adsorbed state."], "run_times": ["a search for a fragment's poses with the learned potential PET-MAD (106 atoms): 359 s on 16 vCPUs (AMD EPYC).", "a search for a step's saddles with the learned potential PET-MAD (106 atoms): 1,792 s on 16 vCPUs (AMD EPYC).", "rev-vdW-DF2 search for a saddle and its ends in our DFT code, with the learned potential PET-MAD choosing the steps (106 atoms): 651 s on 16 vCPUs (AMD EPYC).", "rev-vdW-DF2 relaxation of a slab in our DFT code (96 atoms): 72 s on 16 vCPUs (Intel Xeon).", "rev-vdW-DF2 single point on a slab in our DFT code, with a search for lower electronic states, 3 runs (96 to 106 atoms): 50 to 509 s each on 16 vCPUs (AMD EPYC, Intel Xeon).", "r²SCAN+rVV10 single point on a slab in our DFT code, with a search for lower electronic states, 2 runs (96 to 106 atoms): 131 to 173 s each on 16 vCPUs (AMD EPYC).", "optB88-vdW single point on a slab in our DFT code, with a search for lower electronic states, 2 runs (96 to 106 atoms): 105 to 269 s each on 16 vCPUs (Intel Xeon).", "RPBE single point on a slab in our DFT code, with a search for lower electronic states, 2 runs (96 to 106 atoms): 47 to 51 s each on 16 vCPUs (Intel Xeon).", "searches for saddles and their ends with a learned potential, and not DFT (106 atoms): 32 s on one shared H100.", "rev-vdW-DF2 force constants of an adsorbate by finite differences in our DFT code, 2 runs (106 atoms): 890 to 1,252 s each on 16 vCPUs (Intel Xeon)."]}